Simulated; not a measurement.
{"formula": "Cd2SiAs4", "space_group": "Pnma", "property": "point defect", "of": {"defect": "Si vacancy"}, "method": {"name": "HSE06 supercell at one k-point, with the atoms held where r²SCAN left them after a search in PBEsol, and corrected for its size", "program": "VASP 6.6.1, with our DFT code for the band gap and the permittivities, and pydefect 0.10.1 for the correction"}, "notes": ["Charges from +2 to −2 were calculated, in a supercell of 56 atoms whose images lie 10.4 Å apart. There, at one mean-value k-point, away from Γ, VASP relaxed 16 defect structures with PBEsol, and then, with r²SCAN, the best at each charge that the defect held. A relaxation stops, often at its first step in the second functional, once it is predicted to gain under 4 meV more in the first or 8 meV in the second, and that gain is counted. One that runs out of steps may have up to 50 meV left. The size correction (after Kumagai and Oba) uses a static permittivity of 15.3 to 17.7 by axis."], "caution": "Some of these results are doubtful; see the notes after them.", "structure": {"cell": {"a": 7.279, "b": 7.362, "c": 12.652}, "sites": [["Cd", "8d", 0.0986, 0.0158, 0.13], ["Si", "4c", 0.4187, 0.25, 0.9195], ["As", "4c", 0.1049, 0.25, 0.9625], ["As", "4c", 0.1099, 0.25, 0.4264], ["As", "8d", 0.0389, -0.005, 0.673]], "relaxed_in": "r²SCAN", "starting_structure": "a guess, made by putting other elements into another crystal's structure, and relaxing or resizing it with learned potentials"}, "values": {"host_band_gap_eV": 0.77, "further_charges_may_be_stable": true}, "ground_state": {"method": "r²SCAN", "program": "our DFT code", "energy_above_hull_meV_per_atom": 6, "magnetic_order": "none"}, "notes_on_the_results": {"notes": ["VASP then ran HSE06 on five of the defect's structures and on the perfect cell, with the atoms held. Those are the states that were stable in r²SCAN or might become so, and the hybrid hasn't tested any other charge. The valence-band top is the perfect cell's highest level, moved by r²SCAN's step from its k-point to the true top, and the gap of 0.8 eV is HSE06's by our DFT code.", "As the Fermi level rises through the gap, the defect's charge goes from +1 to 0, then −2. (+1/0) lies 0.11 eV above the valence-band top and 0.67 eV below the conduction-band bottom. (0/−2) lies 0.40 eV above the valence-band top and 0.37 eV below the conduction-band bottom. It takes more than one electron at once (negative U), and there the charge −1 lies 0.33 eV higher by a hydrogen-like estimate.", "Counting from the valence-band top, the study from r²SCAN's energies, in the same gap, has (+1/0) at 0.01 eV; (0/−2) at 0.25 eV.", "At a charge of 0, one As atom nearby moves 2.1 Å, into the empty site, and then has 3 As at 2.46 to 2.50 Å. At a charge of +1, with one unpaired electron and 63% of the atoms' spin on one As, one As atom nearby moves 2.1 Å, into the empty site, and then has 3 As at 2.45 to 2.48 Å. At a charge of −2, one As atom nearby moves 1.8 Å towards the site, and then has 5 As at 2.51 to 2.98 Å.", "At a charge of 0 and +1 it has in effect become As on Si's site beside a vacancy of As. No barrier to that change was calculated, so a plain vacancy may persist, with other levels. Only the nearest neighbours are listed, so longer bonds may be left out.", "The study in r²SCAN has these doubts, which the hybrid hasn't tested. Two or more of the vacancy's holes can bond the anions around it in many ways, and the search began from few of those. In our tests on cations' vacancies a wider one lowered some states by over 1 eV, and changed the stable charges of 25 of 38, mostly by adding a positive one low in the gap. So at the charges that hold that many holes the energy may be too high, and a stable charge or a level may be missing or wrong.", "The level (+1/0) lies so near the valence-band top that the charge +1 may not be stable.", "The remaining notes are on the crystal's structure and ground state.", "At its size, the gap in r²SCAN is typically 20 to 40% too narrow, by our tests, and can be under half the real one."], "on_the_method": {"known_error": "This sort of defect wasn't checked systematically, but donors' levels deeper than 0.1 eV were 0.3 eV from measured ones on average, and anion vacancies' 0.5 eV."}}, "run_times": {"this_property": ["Our DFT code, r²SCAN single point (28 atoms, 18 k-points): 19 s on 4 vCPUs (Intel Xeon).", "Our DFT code, HSE06 single point with band energies (28 atoms, 24 k-points, bands at 4 k-points): 5.4 min on 32 vCPUs (Intel Xeon).", "Our DFT code, r²SCAN single point with band energies (28 atoms, 32 k-points, bands at 4 k-points): 17 s on 16 vCPUs (Intel Xeon).", "Our DFT code, r²SCAN DFPT Γ-point phonons, permittivity and Born charges with their ground state (28 atoms, 36 k-points, 144-point k-mesh for the density and further k-points of its own for the field's response): 10 min on 16 vCPUs (Intel Xeon).", "pydefect, finite-size charge corrections, 21 runs: 2 to 3 s each on 4 vCPUs, summing to 49 s.", "Its runs, timed or not, include those on the perfect crystal, and the semilocal search for the defect's structures."]}}